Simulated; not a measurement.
{"formula": "OsP2", "space_group": "Pnnm", "property": "relaxed structure and ground state", "method": {"name": "r²SCAN", "program": "ABINIT 10.8.3", "in_general": "The crystal is relaxed with density functional theory in ABINIT, a plane-wave PAW code, using r²SCAN, a meta-GGA functional, with spin. DFT starts from a learned potential's guess (PET-MAD or PET-OMat) where that lies near the starting structure, and from the starting structure too where the guess goes far. A few collinear magnetic orders are tried wherever a moment survives, and the relaxation keeps the starting symmetry unless such an order lowers it. All this is at 0 K, for perfectly ordered crystals, without zero-point energy, spin–orbit coupling, a Hubbard U or long-range dispersion forces. ABINIT's PAW files are the JTH set, which was made with PBE."}, "structure": {"cell": {"a": 5.107, "b": 5.914, "c": 2.944}, "sites": [["Os", "2a", 0, 0, 0], ["P", "4g", 0.1629, 0.3729, 0]], "relaxed_in": "r²SCAN", "starting_structure": "a measured one from the Crystallography Open Database", "before_relaxation": {"space_group": "Pnnm", "cell": {"a": 5.101, "b": 5.902, "c": 2.918}, "sites": [["Os", "2a", 0, 0, 0], ["P", "4g", 0.1634, 0.3723, 0]]}}, "values": {"volume_Å3_per_atom": 14.82, "density_g_per_cm3": 9.42, "formation_energy_eV_per_atom": -0.601, "band_gap_eV": 0.89, "least_direct_gap_eV": 1.2, "magnetic_order": "none"}, "measured": ["Measured at an unlisted temperature: a = 5.101 Å, b = 5.902 Å and c = 2.918 Å (Acta Chemica Scandinavica A 31, 253, 1977; COD 9009916). The relaxed volume is 1.2% larger. In the measured cell, the relaxed fractional coordinates put every atom within 0.01 Å of its measured place."], "notes_on_the_results": {"notes": ["Relaxed OsP₂: space group Pnnm, 6 atoms in the primitive cell, 14.82 Å³ per atom, 9.42 g/cm³", "Neighbours: Os has 6 P (2 at 2.36 and 4 at 2.39 Å) and 2 Os at 2.94 Å [OsP₆ octahedron, angles 76 to 104°]. P has 1 P at 2.24 Å and 3 Os (1 at 2.36 and 2 at 2.39 Å).", "Formation energy: −0.601 eV per atom, from hcp Os (space group P6_3/mmc) and black P (space group Cmce; measured enthalpies start from red P or else from white P, which lies higher).", "Magnetism: no moments survive from a start with parallel spins.", "Band gap (r²SCAN): 0.89 eV, indirect, from a point near k = (0, 0.37, 0.19) to a point near k = (0, 0, 0.15). The least direct gap is 1.20 eV, at a point near k = (0, 0, 0.06). Here k is in the reciprocal axes of the conventional cell."]}, "run_times": {"this_calculation": ["The learned potential PET-MAD, first guess at the structure, which DFT may not use (6 atoms): 11 s on 4 vCPUs (AMD EPYC).", "ABINIT, r²SCAN single point, 3 runs (6 atoms): from 36 s (60 k-points, spin-polarised, light settings) to 45 s (256 k-points) on 16 vCPUs (Intel Xeon), summing to 2.0 min.", "The learned potential PET-OMat, finite-difference Hessian to precondition DFT's relaxation (6 atoms): 10 s on 4 vCPUs (AMD EPYC).", "ABINIT, r²SCAN relaxation (6 atoms, 108 k-points, 4 steps): 83 s on 16 vCPUs (Intel Xeon).", "ABINIT, r²SCAN single point with band energies (6 atoms, 224 k-points, bands at 317 k-points): 2.1 min on 16 vCPUs (Intel Xeon).", "Together these used 91 vCPU-minutes."]}}